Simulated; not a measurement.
{"formula": "Rb2Mn3Se4", "space_group": "Ibam", "property": "effective masses", "method": {"name": "r²SCAN+rVV10 without spin–orbit coupling or phonons, as the bare bands' conductivity masses, averaged over each edge's carriers at 300 K", "program": "The DFT code and BoltzTraP2 26.3.1", "known_error": "We have no test on magnets or on bands as narrow as its electrons' and holes', whose masses depend strongly on the functional, and whose real carriers often hop as small polarons."}, "notes": ["A carrier's mass is the harmonic mean over directions.", "The distance to the next band is the least at one k-point, among the states within 0.1 eV of the edge.", "The moments are held in their order, which a real crystal may have lost at 300 K. Another order, even of nearly the same energy, can halve or double a heavy mass.", "Coordinates of k are in the reciprocal axes of the conventional cell.", "The remaining notes are on the crystal's structure and ground state.", "Without a U, the gap in r²SCAN+rVV10 of a compound with moments on an open d shell can be several times too narrow.", "r²SCAN+rVV10 can choose the wrong magnetic order, or give one to a crystal that really has none."], "structure": {"cell": {"a": 5.946, "b": 11.679, "c": 14.033}, "sites": [["Rb", "8j", 0.2346, 0.3782, 0], ["Mn", "4a", 0, 0, 0.25], ["Mn", "8g", 0, 0.2601, 0.25], ["Se", "16k", 0.2309, 0.1308, 0.1451]], "relaxed_in": "r²SCAN+rVV10", "starting_structure": "a calculated one from the Materials Project"}, "values": {"electron_mass_mₑ": 4.2, "electron_masses_by_direction_mₑ": {"along a": 2.2, "along b": 6.5, "along c": 9.3}, "electron_density_of_states_mass_mₑ": 4.6, "effective_density_of_conduction_states_at_300_K_per_cm3": 2.5e+20, "conduction_bottom_at": "zone-boundary point k = (0, 0, 1)", "distance_to_the_next_conduction_band_of_its_spin_eV": 0.01, "hole_mass_mₑ": 3.1, "hole_masses_by_direction_mₑ": {"along a": 1.6, "along b": 3.4, "along c": 23}, "hole_density_of_states_mass_mₑ": 5.8, "effective_density_of_valence_states_at_300_K_per_cm3": 3.5e+20, "valence_top_at": "zone-boundary point k = (0.5, 0, 0.5)", "distance_to_the_next_valence_band_of_its_spin_eV": 0.02}, "ground_state": {"method": "r²SCAN+rVV10", "program": "dft", "energy_above_hull_meV_per_atom": 0, "magnetic_order": "antiferromagnetic"}, "run_times": {"this_property": ["r²SCAN+rVV10 single point with band energies, 5 runs (18 atoms, 80 k-points, spin-polarised): from 54 s (bands at 30 k-points) to 4.4 min (bands at 320 k-points) on 16 vCPUs (AMD EPYC), summing to 14 min.", "BoltzTraP2, band interpolation and Boltzmann transport (18 atoms, 18 bands, 456 irreducible k-points): 5 s on 4 vCPUs (AMD EPYC).", "Together these used 3.9 vCPU-hours."]}}